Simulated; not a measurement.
{"title": "The residual resistivity of Cu (fcc) with Ga on sites of Cu, 2.9 for each 100 of all its sites", "composition, at.%": {"Cu": 97.1, "Ga": 2.9}, "the perfect crystal": "Cu (fcc), Fm-3m (225)", "series": ["The residual resistivity of Cu (fcc) with Ga on sites of Cu", "The residual resistivity of Cu (fcc) with defects, about 3 for each 100 of all the crystal's sites", "The residual resistivity of metals with Ga on sites of the host, about 3 for each 100 of all the crystal's sites"], "method": "The Kubo–Greenwood formula, summed by our own script on the levels and velocities of plane-wave PAW DFT in VASP 6.6.1, in r²SCAN, PBEsol and LDA, all on structures that PBEsol relaxed at 400 eV on 2×2×2 k-points. Each method has one self-consistent run on each cell, on 8 other inequivalent k-points, at 400 eV, with a Gaussian smearing of 0.1 eV and the PBE PAW datasets Cu and Ga. The runs have no spin, and no moments were tried. A periodic cell conducts perfectly by itself, so each one's conductivity, as a mean over directions, was summed with an added scattering rate η of 0.1 to 0.5 eV (a Lorentzian's half width), and fitted to 1/(ρ + aη) + cη. The result is the cells' mean ρ, and the extrapolation is our own. The atoms are at rest, so it leaves out phonons, as well as grain boundaries, surfaces, spin–orbit coupling and localisation beyond the cell.", "structures found by": "Three supercells of different shapes each had 208 Cu sites. In each, 6 random Cu atoms were replaced by Ga. Each cell was shaken and relaxed on the learned potential PET-MAD, and PBEsol then relaxed its atoms and its cell. The disorder is frozen in, and wasn't annealed. We didn't calculate whether the crystal would hold so much, or would hold it in this form, so a real film may instead have other defects, clusters or a second phase.", "our tests": "We compared about 680 of our results with about 3 defects for each 100 sites, in PBEsol, with the dilute limit by another method and program, which they needn't match exactly. In hosts with ample carriers, about 530 defects with no spin gave a median of 0.99 times that limit, with four fifths between 0.78 and 1.22 times, and all between 0.3 and 2.5. Another 70 weak scatterers, whose limit is under 5 µΩ·cm, gave 0.8 to 2.3 times, and 34 that were run with spin 0.2 to 1.9. In semimetals and other hosts with few carriers, 46 gave 0.1 to 3.3 times. That leaves out the cases that we call unresolved and ten whose guests lay in another place, and no larger amount was compared. The functionals share these errors, so their spread is no bound on them.", "lab check": "This method narrowly passed its lab check on crystals. r²SCAN (or PBEsol, for three with moments) was off by a factor of 1.32 on average, where our limit for passing is 1.35, against the measured residual resistivities of 21 crystals with 2 to 26% of vacancies or solutes. It gave 0.6 to 1.3 times the measured value, but 3.5 times for one nitride whose perfect crystal is unstable. It put in the right order all ten pairs that differ only in amount, and whose measured values differ by over 20%. None had interstitials or exchanged atoms, and none was of NiAl, TiN, Ru, Mo, Rh or Ir.", "results": {"r²SCAN": {"the residual resistivity, in µΩ·cm": 3.0, "the same from each cell alone, µΩ·cm": [3.4, 2.7, 3.0], "the same from η of 0.2 to 0.6 eV, µΩ·cm": 3.3, "the same for the perfect crystal, which should give zero, µΩ·cm": 0.0, "states at the Fermi level, per eV and atom": 0.27, "the perfect crystal's states there": 0.29}, "PBEsol": {"the residual resistivity, in µΩ·cm": 2.9, "the same from each cell alone, µΩ·cm": [3.3, 2.6, 2.8], "the same from η of 0.2 to 0.6 eV, µΩ·cm": 3.2, "the same for the perfect crystal, which should give zero, µΩ·cm": 0.0, "states at the Fermi level, per eV and atom": 0.29, "the perfect crystal's states there": 0.31}, "LDA": {"the residual resistivity, in µΩ·cm": 2.9, "the same from each cell alone, µΩ·cm": [3.3, 2.6, 2.8], "the same from η of 0.2 to 0.6 eV, µΩ·cm": 3.2, "the same for the perfect crystal, which should give zero, µΩ·cm": 0.0, "states at the Fermi level, per eV and atom": 0.29, "the perfect crystal's states there": 0.31}}, "the methods' range, as % of their mean": 3, "the resistivity over the number of defects for each 100 of all the sites, µΩ·cm": {"r²SCAN": 1.0, "PBEsol": 1.0, "LDA": 1.0}, "each element's rough share of the states at the Fermi level within the atoms' spheres, in r²SCAN, %": {"Cu": 97, "Ga": 3}, "the relaxed cells, in PBEsol": {"density, g/cm³": 9.29, "the perfect crystal's density, g/cm³": 9.37, "swelling over the perfect crystal with as many sites, % by volume (unsure by 0.5 points or more)": 1.1, "the largest principal strain of any cell against the perfect crystal, at equal volumes, % (unsure by up to 2 points)": 0.7, "rms move of the atoms from their sites, Å": 0.02, "shortest and typical distance from an atom of the first element to the nearest of the second, Å": {"Ga–Ga": [2.69, 3.96], "Ga–Cu": [2.47, 2.52], "Cu–Cu": [2.48, 2.51]}}, "the first cell": {"vectors, Å": [[3.57, -8.898, 8.926], [3.572, -7.127, -10.721], [12.521, 5.352, 0.002]], "atoms, Å": [["Cu", 16.1, -3.54, -8.93], ["Cu", 16.1, -5.35, -7.12], ["Cu", 16.08, -7.13, -5.35], ["Cu", 14.3, -10.66, -3.58], ["Cu", 16.09, -8.89, -3.57], ["Cu", 17.88, -7.11, -3.57], ["Cu", 14.31, -12.43, -1.78], ["Cu", 16.1, -10.66, -1.79], ["Cu", 17.88, -8.89, -1.78], ["Cu", 10.73, -5.33, -8.92], ["Cu", 12.51, -3.54, -8.92], ["Cu", 14.31, -1.76, -8.92], ["Cu", 8.95, -8.91, -7.12], ["Cu", 10.73, -7.13, -7.14], ["Cu", 12.5, -5.34, -7.12], ["Cu", 14.3, -3.55, -7.13], ["Cu", 8.94, -10.69, -5.36], ["Cu", 10.73, -8.91, -5.35], ["Cu", 12.51, -7.12, -5.35], ["Cu", 14.3, -5.34, -5.35], ["Cu", 16.09, -3.56, -5.35], ["Cu", 8.93, -12.45, -3.58], ["Cu", 10.72, -10.68, -3.58], ["Cu", 12.51, -8.9, -3.57], ["Cu", 14.3, -7.12, -3.57], ["Cu", 16.09, -5.34, -3.57], ["Cu", 8.91, -14.2, -1.79], ["Cu", 10.72, -12.44, -1.79], ["Cu", 12.51, -10.67, -1.79], ["Cu", 14.3, -8.89, -1.79], ["Cu", 16.09, -7.11, -1.79], ["Cu", 14.3, -10.66, 0.0], ["Cu", 16.09, -8.89, 0.0], ["Cu", 17.87, -7.1, 0.0], ["Cu", 5.35, -7.11, -8.92], ["Cu", 7.16, -5.29, -8.89], ["Cu", 8.95, -3.54, -8.92], ["Cu", 5.34, -8.91, -7.12], ["Cu", 7.15, -7.11, -7.12], ["Cu", 8.95, -5.34, -7.14], ["Cu", 10.73, -3.55, -7.14], ["Cu", 12.51, -1.77, -7.14], ["Cu", 14.3, 0.01, -7.15], ["Cu", 5.35, -10.7, -5.35], ["Cu", 7.15, -8.91, -5.35], ["Cu", 8.94, -7.12, -5.35], ["Cu", 10.73, -5.34, -5.35], ["Cu", 12.51, -3.56, -5.36], ["Cu", 14.3, -1.78, -5.37], ["Cu", 7.14, -10.69, -3.58], ["Cu", 8.94, -8.91, -3.58], ["Cu", 10.72, -7.12, -3.57], ["Cu", 12.51, -5.34, -3.57], ["Cu", 14.3, -3.56, -3.57], ["Cu", 7.14, -12.45, -1.79], ["Cu", 8.93, -10.68, -1.79], ["Cu", 10.72, -8.9, -1.79], ["Cu", 12.51, -7.12, -1.79], ["Cu", 14.3, -5.34, -1.79], ["Cu", 16.09, -3.55, -1.79], ["Cu", 7.14, -14.23, 0.01], ["Cu", 8.93, -12.45, 0.0], ["Cu", 10.72, -10.67, 0.0], ["Cu", 12.51, -8.89, -0.01], ["Cu", 14.3, -7.11, -0.01], ["Cu", 16.09, -5.33, -0.01], ["Cu", 12.52, -10.67, 1.78], ["Cu", 14.3, -8.89, 1.78], ["Cu", 16.08, -7.11, 1.77], ["Cu", 3.57, -7.12, -7.14], ["Cu", 5.36, -5.34, -7.14], ["Cu", 7.16, -3.55, -7.14], ["Cu", 5.36, -7.12, -5.36], ["Cu", 7.16, -5.34, -5.36], ["Cu", 8.94, -3.56, -5.36], ["Cu", 10.73, -1.78, -5.36], ["Cu", 12.49, 0.01, -5.38], ["Cu", 5.36, -8.91, -3.58], ["Cu", 7.15, -7.13, -3.58], ["Cu", 8.94, -5.34, -3.58], ["Cu", 10.72, -3.57, -3.58], ["Cu", 12.49, -1.79, -3.58], ["Cu", 5.36, -10.68, -1.79], ["Cu", 7.15, -8.91, -1.79], ["Cu", 8.94, -7.13, -1.79], ["Cu", 10.72, -5.34, -1.79], ["Cu", 12.51, -3.56, -1.79], ["Cu", 14.3, -1.79, -1.78], ["Cu", 7.14, -10.67, 0.0], ["Cu", 8.94, -8.9, 0.0], ["Cu", 10.72, -7.12, -0.01], ["Cu", 12.51, -5.33, -0.01], ["Cu", 14.3, -3.56, -0.01], ["Cu", 7.14, -12.45, 1.78], ["Cu", 8.94, -10.67, 1.78], ["Cu", 10.73, -8.89, 1.78], ["Cu", 12.51, -7.11, 1.78], ["Cu", 14.3, -5.33, 1.77], ["Cu", 16.09, -3.55, 1.77], ["Cu", 12.52, -8.89, 3.56], ["Cu", 14.3, -7.1, 3.56], ["Cu", 16.08, -5.32, 3.55], ["Cu", 3.58, -5.35, -5.38], ["Cu", 5.37, -3.56, -5.37], ["Cu", 7.16, -1.77, -5.37], ["Cu", 3.58, -7.14, -3.58], ["Cu", 5.38, -5.35, -3.58], ["Cu", 7.16, -3.56, -3.58], ["Cu", 8.94, -1.78, -3.58], ["Cu", 10.72, 0.0, -3.58], ["Cu", 12.49, 1.8, -3.58], ["Cu", 5.37, -7.13, -1.79], ["Cu", 7.16, -5.35, -1.79], ["Cu", 8.93, -3.57, -1.79], ["Cu", 10.72, -1.79, -1.79], ["Cu", 12.49, -0.01, -1.78], ["Cu", 5.36, -8.9, -0.01], ["Cu", 7.15, -7.13, -0.01], ["Cu", 8.94, -5.34, 0.0], ["Cu", 10.72, -3.56, 0.0], ["Cu", 12.51, -1.79, 0.0], ["Cu", 14.3, -0.01, 0.0], ["Cu", 5.35, -10.67, 1.77], ["Cu", 7.15, -8.9, 1.78], ["Cu", 8.94, -7.12, 1.78], ["Cu", 10.73, -5.33, 1.78], ["Cu", 12.51, -3.55, 1.78], ["Cu", 14.3, -1.78, 1.78], ["Cu", 7.14, -10.68, 3.55], ["Cu", 8.94, -8.89, 3.56], ["Cu", 10.73, -7.11, 3.55], ["Cu", 12.52, -5.32, 3.56], ["Cu", 14.3, -3.54, 3.56], ["Cu", 12.53, -7.1, 5.34], ["Cu", 14.3, -5.31, 5.35], ["Cu", 16.09, -3.54, 5.35], ["Cu", 17.86, -7.1, 3.55], ["Cu", 3.59, -3.58, -3.62], ["Cu", 5.39, -1.78, -3.61], ["Cu", 7.17, 0.0, -3.59], ["Cu", 3.59, -5.36, -1.79], ["Cu", 5.39, -3.58, -1.79], ["Cu", 7.16, -1.79, -1.79], ["Cu", 8.95, -0.01, -1.79], ["Cu", 10.73, 1.79, -1.79], ["Cu", 12.51, 3.58, -1.79], ["Cu", 3.57, -7.13, -0.01], ["Cu", 5.37, -5.35, 0.0], ["Cu", 7.15, -3.57, 0.0], ["Cu", 8.93, -1.79, 0.0], ["Cu", 10.72, -0.02, -0.01], ["Cu", 12.52, 1.79, -0.01], ["Cu", 5.36, -7.12, 1.78], ["Cu", 7.16, -5.35, 1.78], ["Cu", 8.93, -3.56, 1.79], ["Cu", 10.72, -1.79, 1.79], ["Cu", 12.52, -0.02, 1.79], ["Cu", 5.35, -8.89, 3.56], ["Cu", 7.15, -7.11, 3.56], ["Cu", 8.94, -5.33, 3.57], ["Cu", 10.73, -3.55, 3.57], ["Cu", 12.51, -1.78, 3.57], ["Cu", 14.3, 0.0, 3.58], ["Cu", 5.33, -10.67, 5.32], ["Cu", 7.15, -8.88, 5.32], ["Cu", 8.93, -7.11, 5.33], ["Cu", 10.73, -5.31, 5.34], ["Cu", 12.52, -3.54, 5.35], ["Cu", 14.3, -1.77, 5.36], ["Cu", 12.53, -5.31, 7.14], ["Cu", 14.31, -3.53, 7.14], ["Cu", 1.76, -3.57, -1.78], ["Cu", 5.37, 0.0, -1.8], ["Cu", 3.57, -3.6, 0.0], ["Cu", 5.37, -1.79, 0.0], ["Cu", 7.16, -0.01, 0.01], ["Cu", 8.94, 1.79, 0.0], ["Cu", 10.73, 3.59, 0.0], ["Cu", 3.57, -5.36, 1.79], ["Cu", 5.38, -3.59, 1.79], ["Cu", 7.15, -1.79, 1.79], ["Cu", 8.92, -0.01, 1.79], ["Cu", 3.57, -7.12, 3.57], ["Cu", 5.36, -5.35, 3.57], ["Cu", 7.15, -3.56, 3.57], ["Cu", 8.94, -1.78, 3.58], ["Cu", 10.72, -0.01, 3.59], ["Cu", 5.36, -7.11, 5.35], ["Cu", 7.15, -5.33, 5.34], ["Cu", 8.94, -3.55, 5.35], ["Cu", 10.73, -1.78, 5.36], ["Cu", 5.35, -8.88, 7.13], ["Cu", 7.14, -7.07, 7.11], ["Cu", 8.94, -5.31, 7.14], ["Cu", 1.78, -1.77, 0.0], ["Cu", 5.39, 1.83, 0.02], ["Cu", 1.77, -3.59, 1.79], ["Cu", 5.38, 0.01, 1.81], ["Cu", 3.57, -3.6, 3.61], ["Cu", 3.57, -5.35, 5.36], ["Cu", 3.57, -7.11, 7.14], ["Cu", 7.14, -16.01, -1.79], ["Ga", 14.29, 0.01, -3.58], ["Ga", 10.73, -7.1, 7.13], ["Ga", 3.57, -1.84, -1.86], ["Ga", 10.73, 1.79, 1.8], ["Ga", 3.58, 0.13, 0.0], ["Ga", 3.57, -1.84, 1.86]]}, "run_times": ["relaxations with the learned potential PET-MAD, and not DFT, 4 runs (208 atoms): 30 to 42 s each on 4 vCPUs (AMD EPYC).", "PBEsol relaxation, in VASP, 4 runs (208 atoms): 903 to 2,874 s each on 32 vCPUs (AMD EPYC, Intel Xeon).", "r²SCAN single point with optical matrix elements, in VASP, 6 runs (208 atoms): 2,275 to 4,808 s each on 32 vCPUs (AMD EPYC, Intel Xeon).", "PBEsol single point with optical matrix elements, in VASP, 6 runs (208 atoms): 2,152 to 4,213 s each on 32 vCPUs (AMD EPYC, Intel Xeon).", "LDA single point with optical matrix elements, in VASP, 6 runs (208 atoms): 2,284 to 3,852 s each on 32 vCPUs (AMD EPYC, Intel Xeon)."]}